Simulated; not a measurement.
{"formula": "C10H15NO3", "space_group": "P2_1", "property": "spin–orbit splittings at the band edges", "method": {"name": "r²SCAN with spin–orbit coupling", "program": "dft", "known_error": "In our tests on 11 semiconductors with no atom heavier than tellurium, r²SCAN's split-off energies were typically 5% under the measured ones (in Carrier and Wei, arXiv:cond-mat/0403409), while its gaps are usually too narrow, and its spin splittings have had only one test against measurement (Sakano et al., arXiv:1205.3005)."}, "notes": ["The bands, and so the gap, were made self-consistent with spin–orbit coupling, with no atom moved.", "Coordinates of k are in the reciprocal axes of the conventional cell.", "The remaining notes are on the crystal's structure and ground state.", "In a crystal of molecules, the gap in r²SCAN+rVV10 was typically 35 to 45% narrower than by G₀W₀ in our tests."], "structure": {"cell": {"a": 6.128, "b": 6.233, "c": 11.685, "beta": 99.11}, "sites": [["C", "2a", 0.0056, 0, 0.2183], ["C", "2a", 0.0383, 0.1605, 0.4017], ["C", "2a", 0.0513, 0.3347, 0.311], ["C", "2a", 0.0972, 0.8692, 0.1274], ["C", "2a", 0.1156, 0.9614, 0.3432], ["C", "2a", 0.3495, 0.8839, 0.1433], ["C", "2a", 0.369, 0.9577, 0.3548], ["C", "2a", 0.4587, 0.7175, 0.0737], ["C", "2a", 0.4768, 0.1303, 0.7227], ["C", "2a", 0.4842, 0.0315, 0.8416], ["H", "2a", 0.0029, 0.8313, 0.959], ["H", "2a", 0.0569, 0.8123, 0.3767], ["H", "2a", 0.0513, 0.701, 0.1391], ["H", "2a", 0.0841, 0.9489, 0.6926], ["H", "2a", 0.132, 0.6405, 0.5829], ["H", "2a", 0.144, 0.195, 0.4838], ["H", "2a", 0.1727, 0.4679, 0.7893], ["H", "2a", 0.209, 0.4194, 0.3268], ["H", "2a", 0.3298, 0.9498, 0.8495], ["H", "2a", 0.3482, 0.6699, -0.0046], ["H", "2a", 0.3945, 0.0485, 0.1244], ["H", "2a", 0.3851, 0.4097, 0.1495], ["H", "2a", 0.4333, 0.1211, 0.3501], ["H", "2a", 0.4415, 0.8897, 0.438], ["H", "2a", 0.391, 0.2844, 0.9513], ["O", "2a", -0.0009, 0.9436, 0.0166], ["O", "2a", 0.037, 0.2254, 0.2], ["O", "2a", 0.4124, 0.0432, 0.6291], ["N", "2a", 0.4376, 0.8307, 0.2632]], "relaxed_in": "r²SCAN+rVV10", "starting_structure": "a measured one from the Crystallography Open Database"}, "values": {"r²SCAN_gap_without_the_coupling_eV": 5.1, "r²SCAN_gap_with_the_coupling_eV": 5.1, "valence_top_at": "zone-boundary point k = (0.5, 0, 0)", "conduction_bottom_at": "zone-boundary point k = (0.5, 0, 0)", "valence_spin_splitting_meV": 0, "valence_spin_splitting_coefficient_α_eV_Å": "under 0.05", "conduction_spin_splitting_meV": 0, "conduction_spin_splitting_coefficient_α_eV_Å": "under 0.05"}, "ground_state": {"method": "r²SCAN+rVV10", "program": "dft", "energy_above_hull_meV_per_atom": 148, "magnetic_order": "none"}, "notes_on_the_results": {"notes": ["Without the coupling, neither edge is a threefold level that lies clear of the other bands, so no split-off energy is given.", "Spins at the valence edge: the band's two branches lie within 1 meV of each other. Near the zone-boundary point k = (0.5, 0, 0) they have no splitting that is linear in k, or one with a coefficient under 0.05 eV Å.", "Spins at the conduction edge: the band's two branches lie within 1 meV of each other. Near the zone-boundary point k = (0.5, 0, 0) they have no splitting that is linear in k, or one with a coefficient under 0.05 eV Å.", "The remaining notes are on the crystal's structure and ground state.", "Its volume ends 7% smaller than in the measured structure from which it began. The calculation leaves out thermal and zero-point expansion."]}, "run_times": {"this_property": ["r²SCAN single point, 2 runs (58 atoms): 10 s (24 k-points) and 31 s (90 k-points) on 16 vCPUs (Intel Xeon).", "r²SCAN single point with band energies, 3 runs (58 atoms, 24 k-points): from 14 s (bands at 74 k-points) to 31 s (bands at 29 k-points) on 16 vCPUs, summing to 60 s.", "r²SCAN+SOC single point with band energies (58 atoms, 24 k-points, with a search for the band edges over many further k-points): 2.0 min on 16 vCPUs (Intel Xeon).", "Together these used 59 vCPU-minutes."]}}